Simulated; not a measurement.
{"formula": "La(CO3)F", "space_group": "P-62m", "property": "Bader charges", "method": {"name": "r²SCAN, with Bader's analysis of the density", "program": "our DFT code", "known_error": "In our tests on over 100 crystals, our DFT code's and VASP's mean charges of an element differed by 0.01 e in the median, and by about 0.3 e at most, in perchlorates, where our DFT code's match a calculation with all the electrons."}, "notes": ["A Bader charge is not an oxidation state: in a salt it's usually smaller, and in an alloy it also counts how the atoms share the space.", "Our own script averages the atoms' charges, and gives any maximum of the density on a bond between two like atoms of a non-metal or metalloid to those atoms.", "The remaining notes are on the crystal's structure and ground state.", "The gap in r²SCAN is typically 20 to 30% too narrow, by our tests."], "structure": {"cell": {"a": 7.255, "c": 4.922}, "sites": [["La", "3f", 0.3272, 0, 0], ["C", "3g", 0.6014, 0, 0.5], ["O", "3g", 0.423, 0, 0.5], ["O", "6i", 0.6851, 0, 0.2714], ["F", "1a", 0, 0, 0], ["F", "2c", "1/3", "2/3", 0]], "relaxed_in": "r²SCAN", "starting_structure": "a calculated one from the Materials Project"}, "values": {"mean_charges_e": {"La": 2.36, "C": 2.38, "O": -1.32, "F": -0.79}, "mean_basin_volumes_Å3": {"La": 17.3, "C": 3.1, "O": 13.8, "F": 12.7}}, "ground_state": {"method": "r²SCAN", "program": "our DFT code", "energy_above_hull_meV_per_atom": 0, "magnetic_order": "none"}, "run_times": {"this_property": ["Our DFT code, r²SCAN single point with Bader charges (18 atoms, 200 k-points): 15 s on 4 vCPUs (AMD EPYC)."]}}